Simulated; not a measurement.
{"formula": "CsUO3Br", "space_group": "P2_1/m", "property": "electric field gradients and quadrupole couplings", "method": {"name": "r²SCAN+rVV10", "program": "dft", "known_error": "In our tests on 74 crystals, 83 quadrupole couplings of various elements lay typically 10% from the measured ones, and within 25% four times in five, though small ones can be far off."}, "notes": ["The gradients are for atoms at rest. Vzz is the tensor's principal value of largest size. A coupling is the size of eQVzz/h, for the isotope's tabulated quadrupole moment Q (Stone, IAEA, INDC(NDS)-0833, 2021). A site's number counts its element's sites in the structure's order. The gradients are calculated with harder PAW data than usual, which can change the gradients at elements other than U by about a tenth.", "Spin–orbit coupling is left out, which can move the gradients at and beside U. In our tests it moved some heavy elements' by next to nothing, and Bi's in Bi₂Se₃ by over half.", "The remaining notes are on the crystal's structure and ground state.", "Where empty 5f levels set the gap, that in r²SCAN+rVV10 can be far narrower than a hybrid functional's, and we haven't tested it against measurement.", "With spin–orbit coupling a gap in r²SCAN+rVV10 is usually too narrow, so it needn't be nearer the real one than the gap without."], "caution": "Some of these results are doubtful; see the notes after them.", "structure": {"cell": {"a": 7.74, "b": 4.164, "c": 9.019, "beta": 104.52}, "sites": [["Cs", "2e", 0.1364, 0.25, 0.2365], ["U", "2e", 0.3897, 0.25, 0.8343], ["O", "2e", 0.1766, 0.25, 0.8875], ["O", "2e", 0.5502, 0.25, 0.0815], ["O", "2e", 0.5917, 0.25, 0.7677], ["Br", "2e", 0.7671, 0.25, 0.4187]], "relaxed_in": "r²SCAN+rVV10", "starting_structure": "a calculated one, made by putting other elements into a structure from the Materials Project or the Crystallography Open Database and relaxing it with the learned potential PET-OMat"}, "values": {"sites": {"Cs": {"Vzz_1e21_V_per_m2": -6.25, "asymmetry": 0.16, "isotope": "133Cs", "quadrupole_coupling_size_MHz": 0.518, "highest_NQR_line_MHz": 0.111}, "U": {"Vzz_1e21_V_per_m2": 59.9, "asymmetry": 0.84, "Vzz_axis": "towards a neighbouring O"}, "O1": {"Vzz_1e21_V_per_m2": 1.26, "asymmetry": 0.38, "isotope": "17O", "quadrupole_coupling_size_MHz": 0.778, "highest_NQR_line_MHz": 0.227}, "O2": {"Vzz_1e21_V_per_m2": -3.54, "asymmetry": 0.08, "isotope": "17O", "quadrupole_coupling_size_MHz": 2.19, "highest_NQR_line_MHz": 0.656}, "O3": {"Vzz_1e21_V_per_m2": 1.29, "asymmetry": 0.41, "isotope": "17O", "quadrupole_coupling_size_MHz": 0.8, "highest_NQR_line_MHz": 0.233}, "Br": {"Vzz_1e21_V_per_m2": -12.0, "asymmetry": 0.19, "isotope": "79Br", "quadrupole_coupling_size_MHz": 89.9, "highest_NQR_line_MHz": 45.3}}}, "ground_state": {"method": "r²SCAN+rVV10", "program": "dft", "energy_above_hull_meV_per_atom": 0, "magnetic_order": "none"}, "notes_on_the_results": {"notes": ["Where the asymmetry is near 1, Vzz's sign and axis say little."]}, "run_times": {"this_property": ["r²SCAN+rVV10 single point with electric field gradients (12 atoms, 144 k-points, 800 eV cutoff): 95 s on 16 vCPUs (Intel Xeon)."]}}